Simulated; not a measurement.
{"fragment": "cyclo[CCHCH2CH2CHCHCHCH]", "formula": "C8H9", "face": "θ-CuAl₂(101)", "about": "Part of a network of reactions for the thermal atomic layer deposition of CuAl2 on itself. The slab was cut from the crystal at rev-vdW-DF2's lattice (a = 6.044, c = 4.870 Å), and is 6.3 Å thick, with its lowest 42% of atoms held and Al and Cu outermost. In rev-vdW-DF2 its surface energy is 20% above that of the lowest face that was tried, (001), at chemical potentials midway between those of the film's equilibria with its two neighbouring solids. In rev-vdW-DF2's tests of this slab with Cl, CO and an adatom, a finer k-mesh than the energies' moved an energy of adsorption by up to 0.03 eV (2.5%), a wider cell (where the site was the same) by 0.01 eV (1.1%), and more held layers by 0.11 eV (10.4%), where the percentages are of those energies' mean size. By rev-vdW-DF2's static energies this ending would take up more Al even at the film's Al-poor limit, so a lone fragment here binds to a face that would probably be partly covered. The film is taken to be this form of the crystal, though it may grow in another, or be amorphous.", "method": "Plane-wave PAW DFT. rev-vdW-DF2 made the structures and vibrations, from starts that learned potentials proposed, and r²SCAN+rVV10, optB88-vdW and RPBE are single points on those structures. optB88-vdW is close kin to rev-vdW-DF2, so their agreement shows little, and RPBE has no dispersion, so it binds large fragments too weakly. A star marks what is adsorbed. Each fragment is alone in its cell on a clean face, where a film that grows is crowded and rough. Energies are electronic, with no zero-point energy unless they say so. The slab is Al48Cu24, with its lowest 30 atoms held, in a cell of 1.41 nm² by 22.5 Å, with a dipole correction. Its k-mesh is 2×2 shifted for structures and 3×3 shifted for energies, which are extrapolated from a Gaussian smearing of 0.2 eV. Each energy had a search for lower electronic states. rev-vdW-DF2's also tested for a magnet, and the other methods have spin only where it found one. Free molecules and solids were relaxed in rev-vdW-DF2 too, in cells and meshes of their own, and each method has one cutoff for them and the slab. Atoms count as bonded within 1.22 times the sum of their covalent radii plus 0.1 Å, and hollows of different stacking aren't told apart. Wavenumbers are with the slab held still, so by the reduced mass the stretch of a bond to one of its atoms is too low, by up to about half where that atom is much the lighter.", "search": "The learned potential PET-MAD relaxed 112 starts, which were made by docking it at random sites. It then tried 96 changes to the lowest. Another learned potential relaxed 144 more starts. DFT relaxed 4 of the proposed structures.", "known_errors": ["Against 9 binding energies of H, O and small molecules on Ru, Rh and Ir, derived from measurements, the mean absolute error was 0.33 eV (29% of the mean size) in rev-vdW-DF2, 0.49 (43%) in r²SCAN+rVV10, 0.33 (29%) in optB88-vdW and 0.29 (25%) in RPBE. In rev-vdW-DF2, all of them were too strong. RPBE's error is mostly that of NH₃ and two alkanes, which it binds too weakly or not at all. In rev-vdW-DF2, 7 differences between them of over 0.2 eV (0.61 on average) were 25% off, and 100% had the right sign. So rev-vdW-DF2 missed our pass mark (0.2 eV and 25%, with differences under 50% off and 85% right in sign). Trends between faces are barely tested. No measured case had a halogen, a precursor or a large ligand, or was on Mo or a compound.", "A random 75 early fragments were searched again, about three times as hard and from another seed. In rev-vdW-DF2 that found a state over 0.1 eV lower (3% of a mean formation energy) in 6 of them, by at most 0.8 eV. The larger ones among them had had about 50 to 65 starts on PET-MAD, where later ones have 112."], "first_starts_that_became_something_else_on_PET-MAD": {"[CH]1[CH][C]2[CH][CH2][CH2][CH]2[CH]1*": 3, "[CH]1[CH][CH]2[CH][C]2[CH][CH2][CH2]1*": 3, "[C]1[CH][CH2][CH2][CH]2[CH][CH]2[CH]1*": 1, "[CH]1[CH][CH]2[CH][CH2][CH2][CH][C]12*": 1}, "formation_energy_eV": {"reaction": "8 CH4(g) → cyclo[CCHCH2CH2CHCHCHCH]* + 11.5 H2(g)", "rev-vdW-DF2": 8.46, "r²SCAN+rVV10": 9.4, "optB88-vdW": 8.33, "RPBE": 10.88, "range": "2.55 eV, 28% of their mean size (1.07 eV without RPBE)", "signs": "agree"}, "in_rev-vdW-DF2": {"bonded": "C to 1 Al and 1 Cu; C to 1 Al (×2); C to 1 Cu", "bonds_to_the_slab_Å": {"C1–Al(s)": [2.02], "C1–Cu(s)": [2.15], "C2–Al(s)": [2.23], "C8–Al(s)": [2.08], "C16–Cu(s)": [2.31]}, "own_bonds_Å": {"C1–C2": 1.48, "C2–C4": 1.46, "C4–C6": 1.38, "C6–C8": 1.47, "C8–C10": 1.54, "C10–C13": 1.53, "C1–C16": 1.39, "C13–C16": 1.51}, "bader_charge_e": -1.74, "bader_charges_e": {"C1": -0.7, "C2": -0.42, "C4": -0.08, "C6": -0.05, "C8": -0.53, "C10": 0.06, "C13": 0.05, "C16": -0.1}, "work_function_eV": {"clean": 4.6, "with_it": 4.26}, "d_band_centre_of_the_bonded_atoms_when_clean_eV": -3.3, "largest_move_of_a_slab_atom_Å": 0.23, "poses_and_their_eV_above_it_on_the_structures_mesh": [["C to 1 Al and 1 Cu; C to 1 Al (×2); C to 1 Cu", 0.0], ["C to 1 Al and 1 Cu; C to 1 Cu; C to 1 Al (×2)", 0.06], ["C to 1 Al and 1 Cu; C to 1 Al (×2); C to 1 Cu", 0.25]], "structure_Å": "C1 0.00 0.00 1.33; C2 1.40 0.38 1.59; H3 1.51 1.46 1.73; C4 2.50 -0.35 2.20; H5 3.30 0.33 2.52; C6 2.86 -1.68 2.30; H7 3.89 -1.84 2.63; C8 2.11 -2.90 1.98; H9 2.76 -3.77 2.18; C10 0.76 -3.18 2.68; H11 0.16 -3.90 2.10; H12 0.99 -3.67 3.64; C13 -0.09 -1.95 3.00; H14 0.49 -1.28 3.65; H15 -0.96 -2.29 3.58; C16 -0.61 -1.14 1.84; H17 -1.67 -1.30 1.58; Cu(s) 0.13 -1.34 -0.34; Al(s) -1.03 1.09 -0.03; Al(s) 2.26 0.42 -0.47; Al(s) 1.91 -3.06 -0.08"}, "run_times": ["a search for a fragment's poses with the learned potential PET-MAD (89 atoms): 877 s on 16 vCPUs (Intel Xeon).", "relaxations with a learned potential, and not DFT (89 atoms): 24 s on one shared H100.", "rev-vdW-DF2 relaxation of a slab, 5 runs (72 to 89 atoms): 53 to 254 s each on 16 vCPUs (AMD EPYC, Intel Xeon).", "rev-vdW-DF2 single point on a slab, with a search for lower electronic states, 3 runs (72 to 89 atoms): 18 to 276 s each on 16 vCPUs (AMD EPYC, Intel Xeon).", "r²SCAN+rVV10 single point on a slab, with a search for lower electronic states, 2 runs (72 to 89 atoms): 135 to 152 s each on 16 vCPUs (AMD EPYC, Intel Xeon).", "optB88-vdW single point on a slab, with a search for lower electronic states, 2 runs (72 to 89 atoms): 28 to 50 s each on 16 vCPUs (AMD EPYC).", "RPBE single point on a slab, with a search for lower electronic states, 2 runs (72 to 89 atoms): 21 to 127 s each on 16 vCPUs (AMD EPYC, Intel Xeon).", "rev-vdW-DF2 force constants of an adsorbate by finite differences in the DFT code, 3 runs (89 atoms): 590 to 998 s each on 16 vCPUs (Intel Xeon)."]}